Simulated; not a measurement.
{"formula": "Ta3Rh4Pd", "space_group": "Pmma", "property": "plasma frequency and Fermi velocity", "method": {"name": "r²SCAN", "program": "The DFT code and BoltzTraP2 26.3.1", "known_error": "In our tests on 28 metals, its plasma frequencies missed the measured ones by 13% in the median and were mostly too high, most of all in the magnets Fe and FeSn, at 1.7 and 2.6 times the measured."}, "notes": ["BoltzTraP2 interpolated the bands from 2520 irreducible k-points. The sums over the Fermi surface are at 300 K, without spin–orbit coupling. The plasma frequency is Drude's, unscreened. All electrons are taken to have one mean free path λ, which isn't calculated. Correlations that make electrons heavier are left out."], "structure": {"cell": {"a": 8.96, "b": 5.665, "c": 4.789}, "sites": [["Ta", "2a", 0, 0, 0], ["Ta", "2e", 0.25, 0, 0.3813], ["Ta", "2f", 0.25, 0.5, 0.3356], ["Rh", "4h", 0, 0.2503, 0.5], ["Rh", "4k", 0.25, 0.2557, 0.8534], ["Pd", "2b", 0, 0.5, 0]], "relaxed_in": "r²SCAN", "starting_structure": "a calculated one from the Alexandria database"}, "values": {"plasma_frequency_eV": 2.9, "rms_fermi_velocity_1e5_m_per_s": 2.65, "resistivity_times_mean_free_path_1e-16_ohm_m2": 17.3, "lowest_plasma_frequency_eV": 2.43, "highest_plasma_frequency_eV": 3.15, "resistivity_times_mean_free_path_along_best_axis_1e-16_ohm_m2": 14.4, "resistivity_times_mean_free_path_along_worst_axis_1e-16_ohm_m2": 23.4}, "ground_state": {"method": "r²SCAN", "program": "dft", "energy_above_hull_meV_per_atom": 77, "magnetic_order": "none"}, "notes_on_the_results": {"notes": ["The plasma frequency is 3.15 eV along b, 3.05 along a and 2.43 along c, with a root mean square of 2.90. On their own k-mesh, these sums have 0.69 states per eV and atom at the Fermi level.", "The resistivity times λ is 14.4 × 10⁻¹⁶ Ω m² along a, 16.2 along b and 23.4 along c, with a harmonic mean of 17.3."]}, "run_times": {"this_property": ["r²SCAN single point with band energies, 13 runs (16 atoms, 180 k-points): from 12 s (bands at 69 k-points) to 67 s (bands at 630 k-points) on 16 vCPUs (Intel Xeon), summing to 9.3 min.", "BoltzTraP2, band interpolation and Boltzmann transport, 5 runs (16 atoms, 11 bands): from 2 s (69 irreducible k-points) to 33 s (2,520 irreducible k-points) on 4 vCPUs (AMD EPYC), summing to 46 s.", "Together these used 2.5 vCPU-hours."]}}